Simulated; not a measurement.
{"formula": "RuOsP4", "space_group": "P2/m", "property": "electric field gradients and quadrupole couplings", "method": {"name": "r²SCAN", "program": "dft", "known_error": "These runs use's own PAW data, which differ from the ground state's."}, "notes": ["The gradients are for atoms at rest. Vzz is the tensor's principal value of largest size. A coupling is the size of eQVzz/h, for the isotope's tabulated quadrupole moment Q (Stone, IAEA, INDC(NDS)-0833, 2021). A site's number counts its element's sites in the structure's order.", "Spin–orbit coupling is left out, which can move the gradients at and beside Os. In our tests it moved some heavy elements' by next to nothing, and Bi's in Bi₂Se₃ by over half.", "We haven't compared a gradient at Os with measurement, so the known error doesn't cover it."], "caution": "Some of these results are doubtful; see the notes after them.", "structure": {"cell": {"a": 5.108, "b": 2.922, "c": 5.906, "beta": 90.06}, "sites": [["Ru", "1a", 0, 0, 0], ["Os", "1h", 0.5, 0.5, 0.5], ["P", "2m", 0.1628, 0, 0.6272], ["P", "2n", 0.3367, 0.5, 0.1264]], "relaxed_in": "r²SCAN", "starting_structure": "a calculated one from the Open Quantum Materials Database"}, "values": {"sites": {"Ru": {"Vzz_1e21_V_per_m2": 18.0, "asymmetry": 0.81, "isotope": "101Ru", "quadrupole_coupling_size_MHz": 200, "highest_NQR_line_MHz": 54.7}, "Os": {"Vzz_1e21_V_per_m2": 41.0, "asymmetry": 0.7, "Vzz_axis": "along b", "isotope": "189Os", "quadrupole_coupling_size_MHz": 852, "highest_NQR_line_MHz": 460}, "P1": {"Vzz_1e21_V_per_m2": -7.52, "asymmetry": 0.59}, "P2": {"Vzz_1e21_V_per_m2": -7.94, "asymmetry": 0.66}}}, "ground_state": {"method": "r²SCAN", "program": "dft", "energy_above_hull_meV_per_atom": 0, "magnetic_order": "none"}, "notes_on_the_results": {"notes": ["By Löwdin's projections in the DFT code, Os's d orbitals hold 7.13 electrons, and dxy + dx²−y² − (dxz + dyz)/2 − dz² is +0.25, with z along the axis of Vzz. These counts move charge from anions to cations, so they compare only between sites with like neighbours, and to about 0.03 electron. A positive imbalance makes Vzz more positive, but uneven p orbitals, which aren't counted, often outweigh it.", "Where the asymmetry is near 1, Vzz's sign and axis say little.", "The remaining notes are on the crystal's structure and ground state.", "At its size, the gap in r²SCAN is typically 20 to 40% too narrow, by our tests, and can be under half the real one."]}, "run_times": {"this_property": ["r²SCAN single point with electric field gradients (6 atoms, 420 k-points): 13 s on 4 vCPUs (Intel Xeon).", "r²SCAN single point (6 atoms, 420 k-points): 17 s on 4 vCPUs (Intel Xeon).", "Together these used 2.0 vCPU-minutes."]}}